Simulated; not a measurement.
{"property": "hyperfine couplings of a paramagnetic defect, as ESR and ENDOR would see them", "host": "crystalline InGaZnO₄, with Ga and Zn ordered in rows", "formula": "InGaZnO4", "defect": "Hf on a site of In next to Li on a site of Zn", "symbol": "Hf_In–Li_Zn", "charge": 1, "spin_S": "1/2", "lies_on": "site 1 of In's 2 kinds (6 O at a mean 2.19 Å in the crystal)", "method": "Every coupling is calculated by DFT, and not measured, in the plane-wave PAW program VASP 6.6.1 (a patched build), with the tensors as in Szász, Hornos, Marsman and Gali (Phys. Rev. B 88, 075202). Each is under its method's name: the screened hybrid HSE06; DD-PBE0, an unscreened hybrid with a share of 1/ε∞ = 0.247 of exact exchange (with ε∞ from r²SCAN in our DFT code); the meta-GGA r²SCAN; or the GGA PBEsol. With less exact exchange a trapped carrier tends to spread further. The cell has 168 sites, on r²SCAN's lattice from our DFT code, with the Γ point alone, a cutoff of 435 eV and the PAW files Ga_d_GW, Hf_sv, In_d, Li_sv_GW, O and Zn_GW. The starting structure and the spin came from an earlier search over sites, shapes and spins, in r²SCAN and HSE06 in our DFT code. HSE06 relaxed it at that spin, aiming at forces under 0.05 eV/Å. Each method was then made self-consistent at that one structure and spin, from HSE06's orbitals. The contact term includes VASP's perturbative term for the core's polarisation at O, which VASP finds with a GGA's potential in every method. It leaves out the frozen core's polarisation at Ga, Hf, In and Zn. No quadrupole coupling is given for Hf, as the field gradient there depends too much on the PAW file or on spin–orbit coupling. The calculation is scalar-relativistic, with no spin–orbit coupling, and so has no g shift and no orbital term. It has no vibrations either. Nuclear spins, moments and abundances are from EasySpin's table, after Stone (IAEA INDC(NDS)-0658 and 0650). For Zn the quadrupole moment is from Stone's later table (INDC(NDS)-0833).", "lab_check": "For nuclei other than transition-metal guests' own, the method passed its check against 73 measured couplings of 45 centres: HSE06's median error in a coupling's size was 7%, with 65 within 30%. DD-PBE0's was 7%, r²SCAN's 10% and PBEsol's 19%. HSE06's median error in 16 measured quadrupole couplings' sizes was 8%, and 58 of 71 centres had the point group of their source's model. Signs weren't checked, and many of the measured values were read from abstracts or from others' tables. Another 8 measured centres have no finished calculation.", "known_error": "In tests in HSE06 on a few centres, the largest coupling of the atom with the most spin changed by up to 7% in a cell twice as large (5 centres, in SiC, AlN, Si₃N₄ and HfO₂), by up to 3% with a higher cutoff and finer grids (9 centres), and by under 1% when relaxed further (10). In the first two of those tests, weaker couplings changed by up to 11% and 6%. All of those were at the Γ point. For five more centres in smaller cells of InGaZnO₄, In₂O₃ and ZnO, three of them at a mean-value point, the higher cutoff and finer grids changed none by over 4%. In narrower gaps the spin reaches further, and the errors are larger: for Se⁺ in Si, in PBEsol, 512 sites on a mesh changed the nearest Si's coupling by about 20%, and a weaker one by over a factor of two. Each PAW file was tested on a few small radicals or free ions, against all-electron X2C in PySCF in the same functional, with the coupling's operator by our own code. Each isotope below has VASP's error in a for the worst test with s-like spin, and for the worst with pure p or d spin, whose a comes from polarisation alone, where there was such a test. Those errors are percentages of the all-electron HSE06 value, and a positive one lies on the side away from zero. With p or d spin, much of r²SCAN's and PBEsol's difference from HSE06 in a is this error in the core's treatment, so b and the atoms' spins compare the functionals more fairly. The field gradients weren't tested in that way. Quadrupole couplings of B, Zn, Ga, Ge and In may be somewhat off. Searching 61 defects again, with three times the random moves, found a lower state at 7 of their 183 stable charges (4%).", "definitions": "Couplings are for H = S·A·I, with the state's whole spin S, and include the sign of the isotope's magnetic moment. The isotropic part a is the contact term. The axial part b is half of the dipolar principal value of largest size, so an axial tensor has a + 2b along its axis and a − b across it. At g = 2, 28.0 MHz splits a line by 1 mT. Vzz is the electric field gradient's principal value of largest size, and η is |Vxx − Vyy|/|Vzz|. In the methods other than HSE06, b and Vzz are from the principal values whose axes lie nearest to HSE06's. An atom's spin is the net spin, in electrons, of all the space that is nearer to it than to any other atom, so a vacancy's is shared among its neighbours. The parts by angular momentum are those within its PAW sphere, which misses much of a diffuse orbital and can take in some of a neighbour's. Places are in Å from the defect's middle. They and the axes are in the Cartesian frame of the primitive cell below. A small v is a vacancy.", "notes": ["The quadrupole coupling of Li may be somewhat too large. "], "structure_in_HSE06": {"in_words": "One Li lies on a 5-fold site of Zn, with 5 O at 1.93 to 2.23 Å. One Hf lies 0.48 Å from a 6-fold site of In, with 7 O at 2.05 to 2.36 Å. Those two atoms are 3.14 Å apart.", "atoms_as_element_x_y_z_spin": ["Li -0.79 0.49 1.26 0.00", "Hf 0.79 -0.49 -1.26 0.00", "O -0.79 2.38 1.65 0.00", "O 0.88 -0.48 0.96 0.00", "O -0.97 0.41 -0.71 0.03", "O 0.73 -2.50 -0.74 0.00", "O 2.55 0.51 -0.66 0.00", "O -2.63 -0.60 1.41 0.81", "O 0.80 1.25 -2.60 0.00", "O 2.33 -1.39 -2.60 0.00", "O -0.76 0.41 3.50 0.01", "O -0.78 -1.43 -2.76 0.00"]}, "spin_on_all_atoms_by_element": {"HSE06": {"Ga": -0.02, "Hf": 0.0, "In": 0.0, "Li": 0.0, "O": 1.02, "Zn": 0.01}, "DD-PBE0": {"Ga": -0.02, "Hf": 0.0, "In": 0.0, "Li": 0.0, "O": 1.02, "Zn": 0.01}, "r²SCAN": {"Ga": -0.02, "Hf": 0.0, "In": 0.0, "Li": 0.0, "O": 0.99, "Zn": 0.04}, "PBEsol": {"Ga": -0.01, "Hf": 0.0, "In": 0.0, "Li": 0.0, "O": 0.94, "Zn": 0.07}}, "isotopes": {"⁷Li": {"I": "3/2", "γ/2π_MHz/T": 16.548, "Q_barn": -0.04, "natural_abundance_percent": 92.41, "tests_on_radicals": {"with s-like spin": {"all_electron_a_in_HSE06_MHz": 385, "VASP's_error_percent": {"HSE06": -5, "r²SCAN": -7, "PBEsol": -4}}}}, "¹⁷⁷Hf": {"I": "7/2", "γ/2π_MHz/T": 1.728, "Q_barn": 3.37, "natural_abundance_percent": 18.6, "tests_on_radicals": {"with pure d spin": "none", "with s-like spin": {"all_electron_a_in_HSE06_MHz": 511, "VASP's_error_percent": {"HSE06": 10, "r²SCAN": 10, "PBEsol": 12}}, "VASP's_error_in_b_in_HSE06_percent": -7}}, "¹⁷O": {"I": "5/2", "γ/2π_MHz/T": -5.774, "Q_barn": -0.0256, "natural_abundance_percent": 0.038, "tests_on_radicals": {"with s-like spin": {"all_electron_a_in_HSE06_MHz": -275, "VASP's_error_percent": {"HSE06": 3, "r²SCAN": 15, "PBEsol": 6}}, "with pure p spin": {"all_electron_a_in_HSE06_MHz": -58.8, "VASP's_error_percent": {"HSE06": 5, "r²SCAN": 69, "PBEsol": 19}}, "VASP's_error_in_b_in_HSE06_percent": 2}}, "⁶⁹Ga": {"I": "3/2", "γ/2π_MHz/T": 10.248, "Q_barn": 0.171, "natural_abundance_percent": 60.108, "tests_on_radicals": {"with s-like spin": {"all_electron_a_in_HSE06_MHz": 1783, "VASP's_error_percent": {"HSE06": -1, "r²SCAN": -3, "PBEsol": 0}}, "with pure p spin": {"all_electron_a_in_HSE06_MHz": -310, "VASP's_error_percent": {"HSE06": 22, "r²SCAN": 31, "PBEsol": 5}}, "VASP's_error_in_b_in_HSE06_percent": -2}}, "⁶⁷Zn": {"I": "5/2", "γ/2π_MHz/T": 2.669, "Q_barn": 0.122, "natural_abundance_percent": 4.1, "tests_on_radicals": {"with s-like spin": {"all_electron_a_in_HSE06_MHz": 577, "VASP's_error_percent": {"HSE06": -2, "r²SCAN": -1, "PBEsol": 0}}, "VASP's_error_in_b_in_HSE06_percent": 3}}, "¹¹⁵In": {"I": "9/2", "γ/2π_MHz/T": 9.386, "Q_barn": 0.77, "natural_abundance_percent": 95.71, "tests_on_radicals": {"with s-like spin": {"all_electron_a_in_HSE06_MHz": 3007, "VASP's_error_percent": {"HSE06": -3, "r²SCAN": 0, "PBEsol": 1}}, "with pure p spin": {"all_electron_a_in_HSE06_MHz": -489, "VASP's_error_percent": {"HSE06": -3, "r²SCAN": 2, "PBEsol": -2}}, "VASP's_error_in_b_in_HSE06_percent": 0}}}, "about_the_shells": "No symmetry was imposed on the runs. The approximate point group has those of the crystal's operations that keep the nearby atoms within 0.07 Å (0.2 Å in a flexible network, if its bonds match), and the main spins and their couplings within 15%, in HSE06 or on a mesh if one was run. Spins and tensors are averaged over it, since the supercell and its k-point often have less symmetry than the defect. Where they split like nuclei by more than that, the group found is too low. A shell is the nuclei of one element that lie about as far from the defect's middle and whose principal values match within about 5% of the largest, by symmetry or by chance. Its values are their mean, and its place, neighbours and axis are those of one of them. Only the defect's own atoms, those with the most spin and the most strongly coupled are given, and none that lies nearly as close to the defect's image in the next cell. The values are for one frozen structure, whose spin can be gathered on fewer atoms than ESR finds. A real centre that hops or tunnels between like distortions shows their average, and one on another of the host's sites may differ.", "approximate_point_group": "C1", "shells": [{"nucleus": "⁷Li", "count": 1, "role": "the defect's own", "place_Å": "-0.79 0.49 1.26", "from_the_nearest_atom_with_the_most_spin_Å": 2.14, "neighbours": "5 O at 1.93 to 2.23 Å", "spin_on_each_atom": {"HSE06": -0.004, "DD-PBE0": -0.004, "r²SCAN": -0.004, "PBEsol": -0.002}, "spin_in_its_sphere_in_HSE06": {"p": -0.001}, "isotropic_a_MHz": {"HSE06": -2.15, "DD-PBE0": -2.16, "PBEsol": -1.36}, "axial_b_MHz": {"HSE06": 2.14, "DD-PBE0": 2.15, "r²SCAN": 1.57, "PBEsol": 1.11}, "principal_values_in_HSE06_MHz": [-4.65, -3.92, 2.13], "axis_of_b_in_HSE06": "0.86 0.51 -0.03", "quadrupole_coupling_eQVzz/h_MHz": {"HSE06": -0.12, "DD-PBE0": -0.12, "r²SCAN": -0.11, "PBEsol": -0.07}}, {"nucleus": "¹⁷⁷Hf", "count": 1, "role": "the defect's own", "place_Å": "0.79 -0.49 -1.26", "from_the_nearest_atom_with_the_most_spin_Å": 4.34, "neighbours": "7 O at 2.05 to 2.36 Å", "spin_on_each_atom": {"HSE06": 0.0, "DD-PBE0": 0.0, "r²SCAN": -0.001, "PBEsol": -0.001}, "isotropic_a_MHz": {"HSE06": -0.59, "DD-PBE0": -0.49, "r²SCAN": -1.69, "PBEsol": -1.91}, "axial_b_MHz": {"HSE06": 0.13, "DD-PBE0": 0.13, "r²SCAN": 0.12, "PBEsol": 0.1}, "principal_values_in_HSE06_MHz": [-0.72, -0.71, -0.34], "axis_of_b_in_HSE06": "0.82 -0.51 -0.28"}, {"nucleus": "¹⁷O", "count": 1, "role": "the one with the most spin in HSE06", "place_Å": "-2.63 -0.60 1.41", "neighbours": "2 Ga at 1.97 Å and 1 Li at 2.14 Å", "spin_on_each_atom": {"HSE06": 0.807, "DD-PBE0": 0.809, "r²SCAN": 0.625, "PBEsol": 0.452}, "spin_in_its_sphere_in_HSE06": {"s": 0.012, "p": 0.66}, "isotropic_a_MHz": {"HSE06": -52.5, "DD-PBE0": -51.7, "r²SCAN": -80.0, "PBEsol": -19.8}, "core's_part_of_a_in_HSE06_MHz": 106, "axial_b_MHz": {"HSE06": -124, "DD-PBE0": -124, "r²SCAN": -97.1, "PBEsol": -67.9}, "principal_values_in_HSE06_MHz": [-300, 72.1, 70.2], "axis_of_b_in_HSE06": "-0.10 -0.06 0.99", "quadrupole_coupling_eQVzz/h_MHz": {"HSE06": -12.4, "DD-PBE0": -12.5, "r²SCAN": -8.32, "PBEsol": -4.31}, "η_in_HSE06": 0.43}, {"nucleus": "⁶⁹Ga", "count": 1, "place_Å": "-2.55 -2.56 1.28", "from_the_nearest_atom_with_the_most_spin_Å": 1.97, "neighbours": "5 O at 1.86 to 2.11 Å", "spin_on_each_atom": {"HSE06": -0.01, "DD-PBE0": -0.01, "r²SCAN": -0.009, "PBEsol": -0.006}, "spin_in_its_sphere_in_HSE06": {"s": -0.004, "p": -0.009, "d": -0.001}, "isotropic_a_MHz": {"HSE06": -66.2, "DD-PBE0": -65.5, "r²SCAN": -61.2, "PBEsol": -49.5}, "axial_b_MHz": {"HSE06": -1.04, "DD-PBE0": -1.03, "r²SCAN": -1.18, "PBEsol": -0.71}, "principal_values_in_HSE06_MHz": [-68.2, -66.0, -64.2], "quadrupole_coupling_eQVzz/h_MHz": {"HSE06": 22.1, "DD-PBE0": 22.2, "r²SCAN": 17.7, "PBEsol": 14.9}, "η_in_HSE06": 0.5}, {"nucleus": "⁶⁹Ga", "count": 1, "place_Å": "-4.28 0.46 1.28", "from_the_nearest_atom_with_the_most_spin_Å": 1.97, "neighbours": "5 O at 1.86 to 2.11 Å", "spin_on_each_atom": {"HSE06": -0.01, "DD-PBE0": -0.01, "r²SCAN": -0.009, "PBEsol": -0.006}, "spin_in_its_sphere_in_HSE06": {"s": -0.004, "p": -0.009, "d": -0.001}, "isotropic_a_MHz": {"HSE06": -65.1, "DD-PBE0": -64.5, "r²SCAN": -59.8, "PBEsol": -49.3}, "axial_b_MHz": {"HSE06": -1.03, "DD-PBE0": -1.02, "r²SCAN": -1.15, "PBEsol": -0.68}, "principal_values_in_HSE06_MHz": [-67.1, -64.9, -63.2], "quadrupole_coupling_eQVzz/h_MHz": {"HSE06": 22.6, "DD-PBE0": 22.7, "r²SCAN": 18.2, "PBEsol": 15.2}, "η_in_HSE06": 0.55}, {"nucleus": "¹⁷O", "count": 1, "place_Å": "-2.58 -2.40 3.38", "from_the_nearest_atom_with_the_most_spin_Å": 2.67, "neighbours": "2 Ga at 1.91 to 2.11 Å and 2 Zn at 1.98 to 2.02 Å", "spin_on_each_atom": {"HSE06": 0.045, "DD-PBE0": 0.045, "r²SCAN": 0.046, "PBEsol": 0.038}, "spin_in_its_sphere_in_HSE06": {"s": 0.001, "p": 0.042}, "isotropic_a_MHz": {"HSE06": -6.79, "DD-PBE0": -6.78, "r²SCAN": -5.19, "PBEsol": -1.02}, "core's_part_of_a_in_HSE06_MHz": 6.95, "axial_b_MHz": {"HSE06": -8.48, "DD-PBE0": -8.46, "r²SCAN": -8.41, "PBEsol": -6.62}, "principal_values_in_HSE06_MHz": [-23.8, 1.74, 1.64], "axis_of_b_in_HSE06": "-0.08 0.84 -0.53", "quadrupole_coupling_eQVzz/h_MHz": {"HSE06": -2.29, "DD-PBE0": -2.29, "r²SCAN": -2.17, "PBEsol": -2.06}, "η_in_HSE06": 0.67}, {"nucleus": "⁶⁷Zn", "count": 1, "place_Å": "-2.47 -0.50 3.93", "from_the_nearest_atom_with_the_most_spin_Å": 2.52, "neighbours": "4 O at 1.93 to 1.98 Å", "spin_on_each_atom": {"HSE06": 0.007, "DD-PBE0": 0.008, "r²SCAN": 0.021, "PBEsol": 0.025}, "spin_in_its_sphere_in_HSE06": {"s": -0.004, "p": -0.005, "d": 0.018}, "isotropic_a_MHz": {"HSE06": -17.5, "DD-PBE0": -17.4, "r²SCAN": -18.5, "PBEsol": -11.1}, "axial_b_MHz": {"HSE06": 1.92, "DD-PBE0": 1.92, "r²SCAN": 3.36, "PBEsol": 3.41}, "principal_values_in_HSE06_MHz": [-19.7, -19.1, -13.7], "axis_of_b_in_HSE06": "-0.05 -0.03 1.00", "quadrupole_coupling_eQVzz/h_MHz": {"HSE06": -5.52, "DD-PBE0": -5.52, "r²SCAN": -5.29, "PBEsol": -4.96}, "η_in_HSE06": 0.48}, {"nucleus": "¹¹⁵In", "count": 1, "place_Å": "-0.88 2.33 -1.72", "from_the_nearest_atom_with_the_most_spin_Å": 4.63, "neighbours": "6 O at 2.16 to 2.23 Å", "spin_on_each_atom": {"HSE06": 0.0, "DD-PBE0": 0.0, "r²SCAN": 0.0, "PBEsol": 0.0}, "isotropic_a_MHz": {"HSE06": -12.7, "DD-PBE0": -12.2, "r²SCAN": -23.7, "PBEsol": -21.3}, "axial_b_MHz": {"HSE06": 0.47, "DD-PBE0": 0.47, "r²SCAN": 0.6, "PBEsol": 0.64}, "principal_values_in_HSE06_MHz": [-13.2, -13.1, -11.8], "axis_of_b_in_HSE06": "0.33 0.77 -0.54", "quadrupole_coupling_eQVzz/h_MHz": {"HSE06": 198, "DD-PBE0": 198, "r²SCAN": 188, "PBEsol": 191}, "η_in_HSE06": 0.46}], "agreement_between_methods": {"about": "Each is against HSE06. The overlap is 1 − Σ|s − s′|/Σ(|s| + |s′|) over all atoms, and is 1 where their spins are the same. The counts and the mean are over the shells above that have a principal value of 5 MHz or more in HSE06, and the mean is of the changes' sizes, in the principal value whose axis lies nearest to that of HSE06's largest. DD-PBE0 has nearly HSE06's share of exact exchange in this host, so their agreement is little test.", "DD-PBE0": {"overlap_of_the_atoms'_spins": 1.0, "shells_with_the_same_sign_of_a": "6 of 6", "same_strongest_shell": true, "mean_change_in_the_largest_principal_value_percent": 1}, "r²SCAN": {"overlap_of_the_atoms'_spins": 0.82, "shells_with_the_same_sign_of_a": "6 of 6", "same_strongest_shell": true, "mean_change_in_the_largest_principal_value_percent": 22}, "PBEsol": {"overlap_of_the_atoms'_spins": 0.65, "shells_with_the_same_sign_of_a": "6 of 6", "same_strongest_shell": true, "mean_change_in_the_largest_principal_value_percent": 38}}, "host_crystal": {"space_group": "P2/m", "primitive_cell_Å": ["6.6346 0.0248 0.0275", "-1.6479 2.8543 0.0000", "1.6985 0.9806 8.6074"], "supercell_matrix": [[-2, -3, 1], [0, 3, -1], [-1, -3, -1]], "nearest_image_Å": 13.2}, "run_times": ["a rough start in PBEsol or PBEsol+U, an HSE06 relaxation, and the couplings in HSE06 and then in the three other methods, in VASP (168 atoms): 14,967 s on 32 vCPUs (AMD EPYC)."]}